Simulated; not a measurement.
{"formula": "TlSbS2", "space_group": "P2/c", "property": "relaxed structure and ground state", "method": {"name": "revPBE", "program": "dft", "in_general": "The crystal is relaxed with density functional theory in a plane-wave PAW code, using revPBE, a GGA functional, with spin. DFT starts from a learned potential's guess (PET-MAD or PET-OMat) where that lies near the starting structure, and from the starting structure too where the guess goes far. A few collinear magnetic orders are tried wherever a moment survives, and the relaxation keeps the starting symmetry unless such an order lowers it. All this is at 0 K, for perfectly ordered crystals, without zero-point energy, spin–orbit coupling, a Hubbard U or long-range dispersion forces.", "caveats": ["Spin–orbit coupling, which is left out, may narrow this gap. In our tests on 202 insulators with thallium, pooled over methods from PBE and r²SCAN to hybrids and G₀W₀, it took 0.15 eV off the gap in the median, and up to 1.0."]}, "structure": {"cell": {"a": 6.597, "b": 8.214, "c": 13.244, "beta": 114.79}, "sites": [["Tl", "4g", 0.1287, 0.2231, 0.1219], ["Sb", "4g", 0.4178, 0.1446, 0.8716], ["S", "4g", 0.2207, 0.143, 0.644], ["S", "4g", 0.3582, 0.1468, 0.3878]], "relaxed_in": "revPBE", "starting_structure": "a measured one from the Crystallography Open Database", "before_relaxation": {"space_group": "P-1", "cell": {"a": 6.123, "b": 6.293, "c": 11.838, "alpha": 101.34, "beta": 98.39, "gamma": 103.21}, "sites": [["Tl", "2i", 0.0616, 0.3084, 0.1619], ["Tl", "2i", 0.3944, 0.7154, 0.582], ["Sb", "2i", 0.0961, 0.2163, 0.6583], ["Sb", "2i", 0.4641, 0.7844, 0.093], ["S", "2i", 0.088, 0.18, 0.4044], ["S", "2i", 0.132, 0.221, 0.8806], ["S", "2i", 0.485, 0.811, 0.8603], ["S", "2i", 0.499, 0.778, 0.3231]]}}, "values": {"volume_Å3_per_atom": 40.73, "density_g_per_cm3": 3.98, "formation_energy_eV_per_atom": -0.341, "band_gap_eV": 2.01, "least_direct_gap_eV": 2.04, "magnetic_order": "none"}, "measured": ["The calculation began from the structure of COD 9007704 (Rey et al., Acta Crystallographica C, 1983, doi:10.1107/S0108270183007040)."], "notes_on_the_results": {"notes": ["Relaxed TlSbS₂: space group P2/c, 16 atoms in the primitive cell, 40.73 Å³ per atom, 3.98 g/cm³", "The crystal began in space group P-1 with 16 atoms in the primitive cell, and ended within 0.03 Å of this higher symmetry.", "Neighbours: Tl has 5 S at 3.06 to 3.50 Å. Sb has 4 S at 2.45 to 2.90 Å [SbS₄, with angles of 86 to 178°]. S1 has 2 Sb at 2.48 and 2.74 Å (94° apart) and 2 Tl at 3.06 and 3.37 Å. S2 has 2 Sb at 2.45 and 2.90 Å (94° apart) and 3 Tl (1 at 3.22, 1 at 3.26 and 1 at 3.50 Å). The shortest Sb–Sb distance is 3.80 Å.", "The strongest bonds, judged by their lengths, form layers, and the shortest contact between those is Tl–S at 5.24 Å.", "DFT ends in this structure both from the starting structure and from a learned potential's guess.", "Formation energy: −0.341 eV per atom, from hcp Tl (space group P6_3/mmc), rhombohedral Sb (space group R-3m) and orthorhombic S₈ (space group Fddd).", "Magnetism: no moments survive from a start with parallel spins.", "Band gap (revPBE): 2.01 eV, indirect, from a point near k = (0.39, 0.4, −0.18) to a point near k = (0.47, 0.44, −0.69). At their nearest, the two edges' k-points lie 0.14 Å⁻¹ apart. The least direct gap is 2.04 eV, at a point near k = (0.49, 0.5, −0.27). Spin–orbit coupling, which is left out, may narrow this gap. In our tests on 202 insulators with thallium, pooled over methods from PBE and r²SCAN to hybrids and G₀W₀, it took 0.15 eV off the gap in the median, and up to 1.0. Here k is in the reciprocal axes of the conventional cell."]}, "run_times": {"this_calculation": ["revPBE single point, 2 runs (16 atoms, 24 k-points, spin-polarised): 78 to 79 s each on 4 vCPUs (Intel Xeon).", "revPBE relaxation, 6 runs (16 atoms): from 6 s (12 k-points, 2 steps) to 20 s (24 k-points, 19 steps) on 16 vCPUs, summing to 65 s.", "revPBE single point with band energies, 3 runs (16 atoms, 18 k-points): from 10 s (bands at 96 k-points) to 13 s (bands at 106 k-points) on 16 vCPUs (AMD EPYC), summing to 35 s.", "revPBE single point with band energies (16 atoms, 18 k-points, bands at 15 k-points): 22 s on 4 vCPUs (Intel Xeon).", "Together these used 39 vCPU-minutes."]}}